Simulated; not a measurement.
{"formula": "MgV4S8", "space_group": "P-1", "property": "magnetic ground state among collinear orders", "method": {"name": "r²SCAN", "program": "dft", "known_error": "On insulators without a U in our tests, it told rightly whether a magnet has a net moment or is an antiferromagnet in 124 of 135, missed measured ordered moments by 0.4 μB on average, and gave an order to 9 of 22 that really have none. Its competing phases and elements may have used any of our builds. Put on one zero, their energies agreed within 0.13 meV per atom in nine of ten, but about one magnetic run in fifty ended in another state."}, "notes": ["The moments are spins alone, and a site's is that within a sphere whose radius is about 0.4 of its atom's shortest bond.", "A label such as V1 counts that element's sites, in the structure's order."], "caution": "Some of these results are doubtful; see the notes after them.", "values": {"magnetic_order": "ferromagnetic", "kind_of_order_is_decided_in_this_method": true, "net_moment_μB_per_formula_unit": 6.0, "magnetisation_T": 0.29, "site_moments_μB": {"V1": 1.39, "V2": 1.38, "S4": -0.07, "S2": -0.09, "S1": -0.09, "S3": -0.08}, "list_of_orders_from_another_structure_or_filling": [{"order": "parallel spins", "energy_meV_per_magnetic_atom": 0}, {"order": "spins opposed in none of the V–V pairs at 3.01 Å, none at 3.42 Å and 1/5 at 5.90 Å", "energy_meV_per_magnetic_atom": 3.3}, {"order": "spins opposed in none of the V–V pairs at 3.01 Å, half at 3.42 Å and all at 5.90 Å", "energy_meV_per_magnetic_atom": 11.6}, {"order": "spins opposed in none of the V–V pairs at 3.01 Å, half at 3.42 Å and 4/5 at 5.90 Å", "energy_meV_per_magnetic_atom": 13.2}, {"order": "spins opposed in all of the V–V pairs at 3.01 Å, half at 3.42 Å and 3/5 at 5.90 Å", "energy_meV_per_magnetic_atom": 110}]}, "structure": {"cell": {"a": 6.712, "b": 6.751, "c": 6.907, "alpha": 102.5, "beta": 105.32, "gamma": 119.77}, "sites": [["Mg", "1a", 0, 0, 0], ["V", "2i", 0.2194, 0.7261, 0.5014], ["V", "2i", 0.2565, 0.2943, 0.5147], ["S", "2i", 0.192, 0.0254, 0.7208], ["S", "2i", 0.2111, 0.5485, 0.7561], ["S", "2i", 0.2924, 0.4737, 0.2612], ["S", "2i", 0.3142, 0.998, 0.3037]], "relaxed_in": "r²SCAN", "starting_structure": "a calculated one from the Alexandria database"}, "ground_state": {"method": "r²SCAN", "program": "dft", "energy_above_hull_meV_per_atom": 7}, "notes_on_the_results": {"notes": ["By their coarse meshes of k-points, the list's energies can be several meV off.", "The runs in the list of orders had another structure, spin state or filling of the orbitals than the ground state, so their energies don't measure the coupling of its spins.", "The crystal's relaxation began in space group C2/m with 13 atoms in the primitive cell, and didn't keep that symmetry.", "This is the lowest state found from 23 collinear starts. The list's distances and energies, per V, are from rougher runs with fewer k-points, on the structure to which parallel spins first relaxed. With the two compared states relaxed and with the full k-points, the best other state (spins opposed in none of the pairs at 3.01 Å, half at 3.42 Å and all at 5.90 Å) lies 24 meV per V higher. The list leaves out further states, from +23 up.", "Parallel spins gain 33 meV per V by a distortion that changes the crystal's symmetry, to which an opposed order led.", "Another order, which lay 3.3 meV per V above parallel spins in the rougher runs, has no final run on this state's structure. So their lead may be smaller.", "Calculated moments can open a gap as narrow as this crystal's in one that is really a metal, as r²SCAN's do in TaSe₂, though a real gap may also be wider."]}}